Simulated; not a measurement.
{"formula": "CsCeCu2Cl8", "space_group": "C2/m", "property": "refractive index and optical absorption", "method": {"name": "r²SCAN+U by independent particles, moved to HSE06's gap, without excitons, local fields, phonons or spin–orbit coupling", "program": "dft", "known_error": "We have no test on magnets, and in our tests on 54 other crystals with direct gaps over 1.2 eV, it missed the refractive index measured below the gap by 3% on average."}, "notes": ["Spin–orbit coupling, which is left out, splits a partly filled f shell, and may change the gap and this spectrum markedly.", "The onsets share the error of HSE06's gap. In our tests on 44 magnetic insulators of 3d metals, HSE06 missed the measured gap, mostly an edge of absorption, by 0.7 eV on average, and was usually too wide.", "The remaining notes are on the crystal's structure and ground state.", "r²SCAN binds monovalent Cu in halides too weakly against divalent Cu and the metal, by 0.3 to 0.5 eV for each Cu atom in our tests against measurement. So it makes the real CuCl, CuBr and CuI unstable, and halides with less Cu too stable.", "r²SCAN+U can choose the wrong magnetic order, or give one to a crystal that really has none."], "caution": "Some of these results are doubtful; see the notes after them.", "structure": {"cell": {"a": 9.448, "b": 7.499, "c": 10.855, "beta": 92.43}, "sites": [["Cs", "2a", 0, 0, 0], ["Ce", "2c", 0, 0, 0.5], ["Cu", "4i", 0.3864, 0, 0.7072], ["Cl", "4i", 0.2945, 0, 0.5122], ["Cl", "4i", 0.3413, 0, 0.901], ["Cl", "8j", -0.0008, 0.2287, 0.7016]], "relaxed_in": "r²SCAN+U (U = 1 eV on Ce)", "starting_structure": "a calculated one from the Alexandria database"}, "values": {"refractive_index_at_long_wavelengths": 1.74, "electronic_permittivity": 3.04, "refractive_index_at_589_nm": 2.1, "refractive_index_at_589_nm_by_polarisation": {"at 19° from a": 1.7, "at 33° from c": 1.83, "at 30° from b": 2.65}, "birefringence_at_long_wavelengths": 0.211, "birefringence_at_589_nm": 0.943, "abbe_number": null, "onset_of_direct_absorption_at_1_per_μm_eV": 2.18, "onset_above_band_gap_eV": 0.0, "onset_of_direct_absorption_at_10_per_μm_eV": 2.19, "direct_absorption_at_589_nm_per_μm": 0, "efficiency_of_an_ideal_solar_cell_0.5_μm_thick_by_direct_absorption_percent": 10.8}, "ground_state": {"method": "r²SCAN+U", "program": "dft", "energy_above_hull_meV_per_atom": 98, "magnetic_order": "antiferromagnetic"}, "notes_on_the_results": {"notes": ["Every transition is moved up by 2.02 eV, which makes the least direct gap 2.18 eV, as in HSE06. That is also its band gap.", "The transition across r²SCAN+U's least direct gap is forbidden or nearly so: its Kane energy 2|p|²/m is under 0.01 eV. No transition at that point up to 3.0 eV higher has a mean Kane energy of 1 eV. But absorption is strong just above that gap, so the transition across the least direct gap doesn't describe the edge.", "Some polarisation reaches 1 per μm at 2.18 eV, and at 2.29 eV all of them do, a spread of 0.10 eV. The first polarisation lies at 24° from b and the last at 44° from c, 78° apart.", "Up to 9 eV, the mean ε₂, smoothed by 0.1 eV, has 5 peaks, of which the lowest in energy and the most prominent are 2.1 at 2.3 eV, 0.82 at 3.1 eV, 0.86 at 4.2 eV and 1.3 at 5.9 eV.", "The mean index doesn't rise from 656 nm to 486, where it is 1.89 and 1.58, so it has no Abbe number.", "Sunlight (AM1.5G) offers 10.9 mA/cm² above the band gap of 2.18 eV, of which a film 500 nm thick on a mirror, with no reflection at its front, absorbs 6.3. With only the radiative loss of a perfect absorber with that gap, a film's efficiency would be 10.8%. That is as uncertain as the absorption near the edge.", "The shift exceeds the gap that it corrects, so the strength of the absorption near the edge is uncertain. Where that absorption is strong, the index is uncertain too, even at long wavelengths. In a magnet one shift for all transitions is crude, and those within an ion's own shell, which colour many such crystals, are missing. r²SCAN+U misplaces the f levels of Ce, so the transitions from or to them are unreliable.", "The remaining notes are on the crystal's structure and ground state.", "The crystal has moments on Cu, which has no U, and in our tests on such compounds so narrow a gap in r²SCAN+U was typically a seventh of HSE06's."]}, "run_times": {"this_property": ["HSE06 single point with band energies, 2 runs (24 atoms, 12 k-points, bands at 5 k-points, spin-polarised): 20 to 35 min each on 32 vCPUs (Intel Xeon).", "PBEsol+U single point, 2 runs (24 atoms, 4 k-points, spin-polarised): 28 s to 8.1 min each on 4 vCPUs (Intel Xeon).", "PBEsol+U search for the lowest filling of the orbitals (24 atoms, 4 k-points, spin-polarised, light settings): 5.2 min on 4 vCPUs (Intel Xeon).", "r²SCAN+U single point with independent-particle optics, 2 runs (24 atoms, 128 k-points, spin-polarised): 8.1 min (1 k-point for the optics, 56 empty bands) and 2.4 h (157 empty bands, k·p interpolation between the k-points) on 16 vCPUs (Intel Xeon).", "Together these used 71 vCPU-hours."]}}